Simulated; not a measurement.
{"formula": "Ca4SbAsO", "space_group": "I4mm", "property": "effective masses", "method": {"name": "r²SCAN without spin–orbit coupling or phonons, as the bare bands' conductivity masses, averaged over each edge's carriers at 300 K", "program": "The DFT code and BoltzTraP2 26.3.1", "known_error": "In our tests against HSE06 with spin–orbit coupling, r²SCAN's mean masses were 8% off for the electrons of 12 semiconductors and 13% off for the holes of nine, which were mostly too light."}, "notes": ["A carrier's mass is the harmonic mean over directions.", "The distance to the next band is the least at one k-point, among the states within 0.1 eV of the edge.", "Spin–orbit coupling on its heavy atoms can change the masses markedly.", "Spin–orbit coupling splits a degenerate valence top, and can make the holes' density-of-states mass lighter.", "Coordinates of k are in the reciprocal axes of the conventional cell.", "The remaining notes are on the crystal's structure and ground state.", "The gap in r²SCAN is typically 20 to 30% too narrow, by our tests.", "With spin–orbit coupling a gap in r²SCAN is usually too narrow, so it needn't be nearer the real one than the gap without."], "values": {"electron_mass_mₑ": 0.3, "electron_masses_by_direction_mₑ": {"in the ab plane": 0.22, "along c": 1.1}, "electron_density_of_states_mass_mₑ": 0.36, "effective_density_of_conduction_states_at_300_K_per_cm3": 5.4e+18, "conduction_bottom_at": "zone-boundary point k = (0, 0, 1)", "distance_to_the_next_conduction_band_eV": 0.44, "hole_mass_mₑ": 0.45, "hole_masses_by_direction_mₑ": {"in the ab plane": 0.33, "along c": 1.6}, "hole_density_of_states_mass_mₑ": 0.99, "effective_density_of_valence_states_at_300_K_per_cm3": 2.5e+19, "valence_top_at": "Γ", "distance_to_the_next_valence_band_eV": 0.0}, "structure": {"cell": {"a": 4.594, "c": 16.121}, "sites": [["Ca", "2a", 0, 0, 0], ["Ca", "2a", 0, 0, 0.3458], ["Ca", "4b", 0, 0.5, 0.1581], ["Sb", "2a", 0, 0, 0.8026], ["As", "2a", 0, 0, 0.5286], ["O", "2a", 0, 0, 0.1462]], "relaxed_in": "r²SCAN", "starting_structure": "a calculated one, made by putting other elements into a structure from the Materials Project or the Crystallography Open Database and relaxing it with the learned potential PET-OMat"}, "ground_state": {"method": "r²SCAN", "program": "dft", "energy_above_hull_meV_per_atom": 1, "magnetic_order": "none"}, "notes_on_the_results": {"notes": ["Two bands meet at the valence top."]}, "run_times": {"this_property": ["r²SCAN single point with band energies, 3 runs (7 atoms, 75 k-points): from 10 s (bands at 48 k-points) to 20 s (bands at 116 k-points) on 4 vCPUs (AMD EPYC), summing to 44 s.", "r²SCAN single point with band energies, 3 runs (7 atoms, 75 k-points): from 9 s to 10 s (both of those: bands at 320 k-points) on 16 vCPUs (AMD EPYC), summing to 29 s.", "BoltzTraP2, band interpolation and Boltzmann transport (7 atoms, 5 bands, 547 irreducible k-points): 24 s on 4 vCPUs (AMD EPYC).", "Together these used 12 vCPU-minutes."]}}